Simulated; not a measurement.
{"formula": "PtSi", "space_group": "Pnma", "property": "orbital make-up of the electronic states", "method": {"name": "r²SCAN, with Löwdin's projections of the states", "program": "our DFT code", "known_error": "In our tests on 61 crystals, our DFT code and VASP agreed within 0.05 eV on a centre and 1 point on a share nine times in ten, but another choice of orbitals often changes a share by 10 to 60% of itself, and typically moves a centre by 0.1 eV, or by 0.3 for an early metal's d and 0.7 for a metal's p."}, "notes": ["Our DFT code projects the states on free atoms' orbitals, made orthogonal by Löwdin's method, and our own script averages over energy, so counts and shares are approximate.", "A shell's centre is the mean energy of the middle 80% of its filled states, over all its element's atoms, and its marks are the means around their 10% and 90% points. Its count includes its share of the bonds, so a formally empty shell has one too.", "Energies are from the Fermi level, and states are counted down to −12 eV, or −17 for Si 3p. A shell may have gaps between its marks, so its centre is a mean and needn't be a level. Weight in a distant band can pull a mark far out, and the centre too.", "Densities of states are of both spins, and are converged to about 5%, except beside narrow peaks and in dips. Those at the Fermi level are averaged over about 0.1 eV, so beside a steep edge they take in its tail.", "The rest of the states lies in shells that aren't named, such as most elements' outer s, or in no orbital, as between the atoms. Most metals' empty p shells aren't projected on, so their neighbours' counts and shares take in part of that weight.", "These states are calculated without spin–orbit coupling, which would split Pt 5d."], "structure": {"cell": {"a": 5.614, "b": 3.609, "c": 5.955}, "sites": [["Pt", "4c", 0.0065, 0.25, 0.194], ["Si", "4c", 0.3219, 0.25, 0.9176]], "relaxed_in": "r²SCAN", "starting_structure": "a measured one from the Crystallography Open Database"}, "values": {"filled_shells": {"Pt 5d": {"electrons_per_atom": 8.9, "centre_eV": -5.14, "lower_mark_eV": -7.7, "upper_mark_eV": -2.8}, "Si 3p": {"electrons_per_atom": 2.7, "centre_eV": -5.33, "lower_mark_eV": -9.3, "upper_mark_eV": -1.6}}, "states_at_the_fermi_level_per_eV_per_atom": 0.22, "mean_states_per_eV_per_atom_in_ranges_from_the_fermi_level": {"−1.5 to 0 eV": 0.19, "−0.3 to 0 eV": 0.21, "0 to 0.3 eV": 0.25, "0 to 1.5 eV": 0.33}, "shares_at_the_fermi_level_percent": {"Pt 5d": 41, "Si 3p": 37, "the rest": 22}, "states_at_the_fermi_level_per_eV_per_atom_of_its_element": {"Pt 5d": 0.18, "Si 3p": 0.16}}, "ground_state": {"method": "r²SCAN", "program": "our DFT code", "energy_above_hull_meV_per_atom": 0, "magnetic_order": "none"}, "notes_on_the_results": {"notes": ["Within 1.5 eV of the Fermi level the density of states, per eV and atom and averaged over about 0.1 eV, is highest (0.47) at the upper end of that range. Within 1.5 eV of the Fermi level it is lowest (0.14) at −1.35 eV."]}, "run_times": {"this_property": ["Our DFT code, r²SCAN single point with density of states (8 atoms, 420 k-points, 2,376-point k-mesh for the density of states): 17 s on 16 vCPUs (Intel Xeon)."]}}